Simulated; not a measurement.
{"step": "Rh(EtCp)(cod)* → Rh(cyclo[C(CHCH3)CHCHCHCH])(cod)* + H*", "covered_by": "NH*, 9 in the cell, or 5.7 a nm²", "abbreviations": {"EtCp": "ethylcyclopentadienyl, C7H9", "cod": "1,5-cyclooctadiene, C8H12"}, "face": "Rh(111)", "about": "Part of a network of reactions for the thermal atomic layer deposition of Rh on itself. The slab was cut from the crystal at rev-vdW-DF2's lattice (a = 3.811 Å), and is 6.6 Å thick, with its lowest 50% of atoms held. In rev-vdW-DF2's tests of this slab with Cl, CO and an adatom, a finer k-mesh than the energies' moved an energy of adsorption by up to 0.01 eV (0.6%), a wider cell (where the site was the same) by 0.04 eV (2.1%), and more held layers by 0.06 eV (3.0%), where the percentages are of those energies' mean size. The clean slab has no moment in rev-vdW-DF2, but r²SCAN+rVV10 has a magnetic state that is 3 meV an atom lower, which isn't used.", "method": "Plane-wave PAW DFT in our DFT code. rev-vdW-DF2 made the structures and vibrations, from starts that learned potentials proposed, and r²SCAN+rVV10, optB88-vdW and RPBE are single points on those structures. optB88-vdW is close kin to rev-vdW-DF2, so their agreement shows little. RPBE has no dispersion, so it binds large fragments too weakly, to the slab and to each other. A star marks what is adsorbed. Energies are electronic, with no zero-point energy unless they say so. PET-MAD ran with D3 dispersion. The slab is Rh100, with its lowest 50 atoms held, in a cell of 1.57 nm² by 27.5 Å, with a dipole correction. Its k-mesh is 2×2 shifted for structures and 3×3 for energies, which are extrapolated from a Gaussian smearing of 0.2 eV. Each energy had a search for lower electronic states. rev-vdW-DF2's also tested for a magnet, and the other methods have spin only where it found one. In a bond or a structure the slab's atoms are marked (s) and the layer's (l), and z is from the slab's highest atom under the layer alone. Atoms count as bonded within 1.22 times the sum of their covalent radii plus 0.1 Å, and hollows of different stacking aren't told apart. Wavenumbers are with the slab held still, so by the reduced mass the stretch of a bond to one of its atoms is too low, by up to about half where that atom is much the lighter. The layer is held still too, so the stretch of a heavy atom's bond to one of its light atoms can be several times too low. The layer's copies are spectators, and whatever the equation names is added to them. Every structure has that same count, which stay whole on the slab but are arranged anew, and its energy is taken against the layer alone, as its own search arranged it, which needn't be the lowest way. What is added can squeeze the spectators into the rest of a small cell, which can cost more than on a wide face at this coverage. Only a metal atom that is added, bare or in a complex, may bond to spectators, and not if one of its ligands is their like. Any other bond to one counts as another species, and so as another step. Whether such a layer would form, or last at a process's temperature, isn't tested here. Each reactant and product is at its lowest found, in a cell of its own with the whole layer. But Rh(EtCp)(cod)* was sought by landing the free molecule, so a lower form may lie behind a barrier. A path may pass through such a form, and the values still count from the given one.", "the_layer_alone_in_rev-vdW-DF2": {"copies_by_their_bonds": {"N to 3 Rh": 9}}, "search": "The learned potential PET-MAD began 18 scans and 40 guesses with the bonds half made, tried tops in 64 further arrangements of the spectators, and refined the lowest. DFT tried 3 of its lowest paths, and a lower one may exist. Moves between sites, of the spectators too, are taken to be faster than the step.", "known_errors": ["Against 15 barriers of small molecules on Ru, Rh, Ir and NiAl, derived from measurements (three are those of functionals that match molecular beams, one of them RPBE), the mean absolute error was 0.41 eV (46% of the mean size) in rev-vdW-DF2, 0.50 (55%) in r²SCAN+rVV10, 0.35 (39%) in optB88-vdW and 0.16 (18%) in RPBE. On average rev-vdW-DF2 put the 7 from the gas 0.56 eV (77%) too low, the 5 splittings on the surface 0.29 eV (31%) too low and the 3 recombinations 0.28 eV (22%) too high. In rev-vdW-DF2, 29 differences between them of over 0.2 eV (0.87 on average) were 58% off, and 86% had the right sign. So rev-vdW-DF2 missed our pass mark (0.2 eV and 25%, with differences under 50% off and 85% right in sign). RPBE met it. Trends between faces are barely tested. No measured case had a halogen, a precursor or a large ligand, or was on Mo or a silicide.", "In all 26 whole reactions that were checked against tabulated enthalpies (of metal halides, carbonyls and RuO₄), all four methods put the way from the gaseous precursor to the film too far uphill, by a mean 1.6 to 1.9 eV a molecule (47% to 57% of the mean size). Their spread doesn't show this error, and how it's shared among the steps is unknown.", "That check is of clean faces. Among spectators only two values were checked, water's binding among O on Ru and CO's barrier to burning among O on Rh (with 0.44 of a layer, against the measured 0.5), and the mean absolute error was 0.18 eV (20% of the mean size) in rev-vdW-DF2, 0.33 (37%) in r²SCAN+rVV10, 0.18 (21%) in optB88-vdW and 0.27 (30%) in RPBE. These are too few for a pass.", "A lower arrangement may exist. A fragment that is no step's reactant has seldom had such a start.", "Of 161 random states and tops on covered faces, a search twice as long from another seed found one lower by over 0.1 eV for 29 (18%), by 1.12 eV at most, and only a higher one for 25. It found one for 1 of the 2 that had none.", "In 14 random cases with no spin in the narrower cells, VASP's r²SCAN+rVV10 gave the saddles' heights over their two ends within 0.008 eV of this program's on average (1.0% of their mean size), and 0.04 eV at worst."], "outcome": "The top is a saddle that was converged on DFT's forces, with a negative curvature along its mode. DFT relaxations from its two sides gave the structures before and after it. Those could stop at 0.05 eV/Å, so either may be a shelf and no true minimum.", "top_above_the_reactants_eV": {"covered": {"rev-vdW-DF2": 1.2, "r²SCAN+rVV10": 0.99, "optB88-vdW": 1.47, "RPBE": 2.23, "range": "1.24 eV, 84% of their mean size (0.48 eV without RPBE)"}, "clean": {"rev-vdW-DF2": 0.33, "r²SCAN+rVV10": 0.25, "optB88-vdW": 0.48, "RPBE": 0.69}}, "top_above_the_free_molecule_eV": {"covered": {"rev-vdW-DF2": 0.2, "r²SCAN+rVV10": -0.27, "optB88-vdW": 0.22, "RPBE": 2.69, "range": "2.96 eV, 350% of their mean size (0.49 eV without RPBE)", "signs": "differ"}, "clean": {"rev-vdW-DF2": -1.23, "r²SCAN+rVV10": -1.71, "optB88-vdW": -1.15, "RPBE": 1.07}}, "rise_of_the_top_from_the_clean_face_eV": {"rev-vdW-DF2": 1.43, "r²SCAN+rVV10": 1.44, "optB88-vdW": 1.37, "RPBE": 1.63, "range": "0.26 eV, 18% of their mean size (0.07 eV without RPBE)", "signs": "agree"}, "rates": {"about": "By transition-state theory, at kT/h over the highest in free energy of the top and the two sides, with no tunnelling, diffusion or count of equivalent paths. Where two fragments meet, a constant is per site, and is to be multiplied by both coverages. The adsorbate's atoms vibrate harmonically on a rigid slab, with imaginary modes and those under 50 cm⁻¹ raised to that, which understates the entropy of what is loosely bound. They leave out the layer's own vibrations and the entropy of its arrangements. The products apart have no energy here, so no rise to them is counted.", "°C": [200, 300, 400], "forward": {"rev-vdW-DF2_zero_point_change_to_the_top_eV": -0.26, "rev-vdW-DF2_prefactor_over_the_top_at_300_°C_per_s": "3.8e+12", "log10_rate_constant_per_s": {"rev-vdW-DF2": [2.4, 4.3, 5.7], "r²SCAN+rVV10": [4.7, 6.2, 7.2], "optB88-vdW": [-0.4, 2.0, 3.7], "RPBE": [-8.5, -4.7, -2.0], "range": [13.2, 10.9, 9.2], "range_without_RPBE": [5.1, 4.2, 3.5]}}, "from_the_gas": {"about": "Of an ideal gas that is trapped at every collision, and then either leaves or takes this step, on 15 sites a nm². It assumes a free way to where the path begins, which may be a ready hole in the layer, so the real chance may be orders of magnitude lower.", "collisions_per_site_and_s_at_10_Pa": [4600.0, 4200.0, 3900.0], "log10_chance_per_collision_if_the_way_in_is_free": {"rev-vdW-DF2": [-5.9, -5.7, -5.5], "r²SCAN+rVV10": [-1.0, -1.6, -2.0], "optB88-vdW": [-6.2, -5.9, -5.7], "RPBE": [-32.5, -27.6, -24.2], "range": [31.5, 26.0, 22.2], "range_without_RPBE": [5.2, 4.3, 3.7]}}}, "in_rev-vdW-DF2": {"apart": {"Rh(EtCp)(cod)*": "it lies clear of the slab"}, "along_the_path": {"before": {"eV_against_the_top_on_the_structures_mesh": -0.63, "parting_C6–H8_Å": 1.12, "bonded": "C to 1 Rh (×2)"}, "top": {"eV_against_the_top_on_the_structures_mesh": 0.0, "parting_C6–H8_Å": 1.43, "bonded": "C to 1 Rh (×4); H to 1 Rh"}, "after": {"eV_against_the_top_on_the_structures_mesh": -0.65, "parting_C6–H8_Å": 2.36, "bonded": "C to 1 Rh (×4); H to 3 Rh"}}, "at_the_top": {"bonds_to_the_slab_Å": {"C6–Rh(s)": [2.33], "H8–Rh(s)": [1.66], "C10–Rh(s)": [2.27], "C14–Rh(s)": [2.32], "C16–Rh(s)": [2.23]}, "own_bonds_Å": {"C2–C6": 1.53, "Rh1–C9": 2.47, "C6–C9": 1.47, "Rh1–C10": 2.47, "C9–C10": 1.45, "Rh1–C12": 2.16, "C10–C12": 1.46, "Rh1–C14": 2.33, "C12–C14": 1.46, "Rh1–C16": 2.37, "C9–C16": 1.47, "C14–C16": 1.48, "Rh1–C18": 2.13, "Rh1–C20": 2.11, "C18–C20": 1.42, "C20–C22": 1.51, "C22–C25": 1.54, "Rh1–C28": 2.15, "C25–C28": 1.52, "Rh1–C30": 2.14, "C28–C30": 1.42, "C30–C32": 1.51, "C18–C35": 1.52, "C32–C35": 1.54}, "bader_charge_e": -0.06, "bader_charges_e": {"Rh1": 0.44, "C2": 0.03, "C6": -0.05, "C9": -0.08, "C10": -0.11, "C12": -0.12, "C14": -0.13, "C16": -0.17, "C18": -0.08, "C20": -0.07, "C22": 0.06, "C25": 0.05, "C28": -0.09, "C30": -0.09, "C32": 0.06, "C35": 0.05}, "work_function_eV": {"the_layer_alone": 3.68, "with_it": 3.17}, "wavenumbers_cm-1": "816i 34 36 47 65 71 79 100 128 145 168 177 185 204 230 238 241 257 260 313 345 361 379 395 418 439 463 473 491 517 557 587 611 671 678 686 727 755 757 772 802 806 814 829 844 852 859 872 925 938 945 950 959 968 977 990 1012 1023 1033 1058 1070 1102 1138 1138 1156 1167 1186 1195 1211 1219 1241 1280 1280 1285 1288 1310 1312 1331 1341 1345 1346 1379 1416 1422 1426 1439 1439 1444 1453 1465 1783 2885 2887 2924 2942 2947 2951 2951 2958 2975 2982 2995 2997 2997 3002 3012 3016 3059 3088 3103 3132", "to_the_nearest_spectators_Å": ["H11–N(l) 2.51", "H4–H(l) 2.66", "H7–N(l) 2.71"], "structure_Å": "Rh1 0.00 0.00 4.12; C2 -2.47 2.67 3.13; H3 -2.01 2.47 4.11; H4 -3.51 3.02 3.29; H5 -1.93 3.49 2.63; C6 -2.46 1.41 2.27; H7 -3.16 0.65 2.64; H8 -3.42 1.89 1.32; C9 -1.14 0.79 2.07; C10 0.15 1.45 2.12; H11 0.28 2.49 2.42; C12 1.17 0.43 2.35; H13 2.23 0.62 2.43; C14 0.58 -0.87 2.04; H15 1.04 -1.83 2.29; C16 -0.88 -0.66 2.03; H17 -1.63 -1.42 2.28; C18 1.10 0.91 5.70; H19 1.63 1.77 5.28; C20 1.63 -0.37 5.40; H21 2.56 -0.40 4.81; C22 1.39 -1.62 6.22; H23 1.73 -2.48 5.62; H24 2.02 -1.62 7.13; C25 -0.10 -1.82 6.59; H26 -0.30 -2.89 6.72; H27 -0.32 -1.35 7.56; C28 -1.03 -1.26 5.52; H29 -1.59 -2.00 4.94; C30 -1.57 0.05 5.58; H31 -2.52 0.22 5.06; C32 -1.26 1.05 6.67; H33 -1.66 2.03 6.35; H34 -1.79 0.80 7.60; C35 0.26 1.20 6.94; H36 0.57 0.54 7.76; H37 0.46 2.23 7.28; Rh(s) -2.55 1.58 -0.05; Rh(s) 0.11 1.54 -0.15; Rh(s) 1.41 -0.76 -0.12; Rh(s) -1.26 -0.81 -0.16; N(l) 0.05 4.65 1.16; H(l) -3.84 5.42 2.19; N(l) -5.27 -0.14 1.12"}}, "notes": ["Rh(EtCp)(cod)* is bound differently on the clean face (C to 1 Rh (×2)), so the two faces' values are of unlike states.", "In RPBE the reactant lies above the free molecule at this structure, so barriers and rates from that state mean little there."], "doubts": ["The barrier to getting through the layer from the gas has no estimate here, and may be what limits this step."], "run_times": ["a search for a fragment's layers with the learned potential PET-MAD (162 atoms): 2,649 s on 16 vCPUs (AMD EPYC).", "anneals by molecular dynamics, and relaxations with a learned potential, and not DFT (118 atoms): 111 s on one shared H100.", "relaxations with a learned potential, and not DFT (118 atoms): 1 s on one shared H100.", "rev-vdW-DF2 relaxation of a slab in our DFT code, 4 runs (118 atoms): 83 to 121 s each on 16 vCPUs (AMD EPYC).", "rev-vdW-DF2 single point on a slab in our DFT code, with a search for lower electronic states, 4 runs (118 to 155 atoms): 78 to 1,610 s each on 16 vCPUs (AMD EPYC).", "a search for a fragment's poses with the learned potential PET-MAD (137 atoms): 1,999 s on 16 vCPUs (Intel Xeon).", "a search for a step's saddles with the learned potential PET-MAD, 2 runs (137 to 155 atoms): 1,419 to 3,548 s each on 16 vCPUs (AMD EPYC, Intel Xeon).", "a search for a fragment's poses among spectators with the learned potential PET-MAD (155 atoms): 730 s on 16 vCPUs (AMD EPYC).", "rev-vdW-DF2 search for a saddle and its ends in our DFT code, with the learned potential PET-MAD choosing the steps (155 atoms): 3,697 s on 16 vCPUs (Intel Xeon).", "r²SCAN+rVV10 single point on a slab in our DFT code, with a search for lower electronic states, 2 runs (118 to 155 atoms): 411 to 1,944 s each on 16 vCPUs (AMD EPYC, Intel Xeon).", "optB88-vdW single point on a slab in our DFT code, with a search for lower electronic states, 2 runs (118 to 155 atoms): 148 to 370 s each on 16 vCPUs (AMD EPYC, Intel Xeon).", "RPBE single point on a slab in our DFT code, with a search for lower electronic states, 2 runs (118 to 155 atoms): 116 to 186 s each on 16 vCPUs (AMD EPYC, Intel Xeon).", "rev-vdW-DF2 force constants of an adsorbate by finite differences in our DFT code, 7 runs (155 atoms): 1,605 to 7,852 s each on 16 vCPUs (AMD EPYC, Intel Xeon)."]}